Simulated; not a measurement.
{"formula": "Sr2PtTiO6", "space_group": "I4/m", "property": "dielectric response", "method": {"name": "r²SCAN perturbation theory, at 0 K", "program": "dft"}, "notes": ["In our tests on crystals that have gaps under 1.5 eV and no Pb or Bi, the electronic permittivity was up to 40% off.", "The indices and the reflectance, at normal incidence, hold well below the gap and above the vibrations, and the polarisability is by Clausius and Mossotti's relation. A single permittivity is a mean over directions, and the single index and the reflectance follow from the mean electronic permittivity. The principal indices are listed lowest first, and the birefringence is their spread.", "Tensors have x along a and y in the plane of a and b, and a Born tensor is that of the atom at its site's listed position, with a row for each direction of the field. An element's sites are numbered in the structure's order.", "The listed frequencies are harmonic, at Γ and transverse, with each degenerate set given once, and a negative one is imaginary. Stability away from Γ wasn't calculated.", "The values leave out spin–orbit coupling.", "The remaining notes are on the crystal's structure and ground state.", "In our tests on compounds of Rh, Ir, Pd, Pt or Au with oxygen or a halogen, the gap in r²SCAN was typically 30 to 50% narrower than HSE06's, which may itself be too wide.", "With spin–orbit coupling a gap in r²SCAN is usually too narrow, so it needn't be nearer the real one than the gap without."], "caution": "Some of these results are doubtful; see the notes after them.", "structure": {"cell": {"a": 5.528, "c": 7.913}, "sites": [["Sr", "4d", 0, 0.5, 0.25], ["Pt", "2a", 0, 0, 0], ["Ti", "2b", 0, 0, 0.5], ["O", "4e", 0, 0, 0.2531], ["O", "8h", 0.2193, 0.2879, 0]], "relaxed_in": "r²SCAN", "starting_structure": "a calculated one, made by putting other elements into a structure from the Materials Project or the Crystallography Open Database and relaxing it with the learned potential PET-OMat"}, "values": {"static_permittivity": 30.9, "electronic_permittivity": 6.45, "ionic_permittivity": 24.4, "refractive_index": 2.54, "principal_refractive_indices": [2.532, 2.544, 2.544], "birefringence": 0.013, "reflectance_below_the_gap": 0.189, "electronic_polarisability_Å3_per_formula_unit": 18.6, "static_permittivity_tensor": [[31.5, 0, 0], [0, 31.5, 0], [0, 0, 29.7]], "electronic_permittivity_tensor": [[6.47, 0, 0], [0, 6.47, 0], [0, 0, 6.41]], "born_charges_e": [{"site": "Sr", "mean": 2.57, "tensor": [[2.54, 0.01, 0], [-0.01, 2.54, 0], [0, 0, 2.65]]}, {"site": "Pt", "mean": 3.62, "tensor": [[3.63, 0.06, 0], [-0.06, 3.63, 0], [0, 0, 3.59]]}, {"site": "Ti", "mean": 8.07, "tensor": [[8.05, -0.9, 0], [0.9, 8.05, 0], [0, 0, 8.12]]}, {"site": "O1", "mean": -2.79, "tensor": [[-1.49, 0.03, 0], [-0.03, -1.49, 0], [0, 0, -5.4]]}, {"site": "O2", "mean": -2.81, "tensor": [[-3.58, -1.68, 0], [-2.06, -3.3, 0], [0, 0, -1.56]]}], "infrared_active_frequencies_cm-1": [135, 153, 271, 286, 301, 323, 330, 566, 569], "permittivity_that_each_adds": [5.43, 2.0, 3.11, 3.44, 5.24, 0.89, 1.31, 1.0, 2.03], "other_optical_frequencies_cm-1": [-28, 143, 150, 173, 312, 370, 379, 700, 705, 806], "highest_polar_longitudinal_frequency_cm-1": 767}, "ground_state": {"method": "r²SCAN", "program": "dft", "energy_above_hull_meV_per_atom": 0, "magnetic_order": "none"}, "notes_on_the_results": {"notes": ["The k-mesh may be coarse for the vibrations. It wasn't refined further, since a small error in their forces would change the static permittivity by under 4%.", "The least direct gap is only 1.37 eV in r²SCAN, whose gaps are usually too narrow, so the electronic permittivity and the figures that grow with it may be too large. In our tests r²SCAN's ε∞ was 7% above measurement in GaAs, but 29% in Cu₂O, whose band edge has d states.", "Of the 24.4 that the ions add to the mean permittivity, 5.43 comes from the vibration at 135 cm⁻¹ (kinetic energy 65% Sr, 24% Pt and 10% O), 5.24 from that at 301 cm⁻¹ (65% Ti and 30% O) and 3.44 from that at 286 cm⁻¹ (89% Ti).", "The lowest optical vibration's kinetic energy is 96% O, and the highest one's 100% O.", "The lowest frequency is too near zero to tell whether the crystal would distort, since for such a vibration a real one under 31 cm⁻¹ can't be told from an imaginary one.", "By site, the lowest vibration's kinetic energy is 53% O1 and 43% O2.", "The structure's symmetry forbids piezoelectricity."], "on_the_method": {"known_error": "In our tests against measurements, in r²SCAN, electronic permittivities over 5, in transition metals' compounds, were typically 16% too high (12 crystals), and static ones from 20 to 40 were 16% off (20, mostly measured at room temperature)."}}, "run_times": {"this_property": ["r²SCAN DFPT Γ-point phonons, permittivity and Born charges with their ground state (10 atoms, 6×6×6 k-mesh, further k-points of its own for the field's response): 21 s on 16 vCPUs (AMD EPYC)."]}}